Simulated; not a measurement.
{"formula": "Y6RhSn2", "space_group": "P-62m", "property": "magnetic ordering temperature, exchange couplings and magnons", "method": {"name": "r²SCAN linear response, with a classical Monte Carlo", "program": "The DFT code and UppASD 6.0.2"}, "notes": ["The spins are turned slightly, with all the electrons free to relax, and the energy is mapped on E = −Σ J e·e over pairs of unit vectors, so a positive J favours parallel spins.", "The Curie–Weiss temperature is much rougher than an ordering temperature, and can have the wrong sign where couplings compete.", "A coupling's neighbours are the number of such pairs that an atom of its first site has, on average.", "An element's sites are numbered as they come in the structure.", "The values leave out spin–orbit coupling.", "The remaining notes are on the crystal's structure and ground state.", "r²SCAN can give a metal moments that are too large, or that the real one lacks, and can choose the wrong order."], "caution": "Some of these results are doubtful; see the notes after them.", "structure": {"cell": {"a": 8.385, "c": 4.098}, "sites": [["Y", "3f", 0.4039, 0, 0], ["Y", "3g", 0.7587, 0, 0.5], ["Rh", "1a", 0, 0, 0], ["Sn", "2d", "1/3", "2/3", 0.5]], "relaxed_in": "r²SCAN", "starting_structure": "a calculated one from the Alexandria database"}, "values": {"curie_temperature_K": 114, "mean_field_temperature_K": 227, "curie_weiss_temperature_K": 227, "model_keeps_the_order": true, "magnon_bandwidth_meV": 249, "mean_spins_with_what_they_induce_μB": {"Y1": 0.82}, "chief_couplings": [{"pair": "Y1–Y1", "distance_Å": 4.1, "neighbours": 2, "J_meV": 14.9}, {"pair": "Y1–Y1", "distance_Å": 4.42, "neighbours": 4, "J_meV": 6.9}, {"pair": "Y1–Y1", "distance_Å": 5.87, "neighbours": 2, "J_meV": -7.0}, {"pair": "Y1–Y1", "distance_Å": 6.03, "neighbours": 8, "J_meV": 2.4}, {"pair": "Y1–Y1", "distance_Å": 7.16, "neighbours": 4, "J_meV": -1.5}, {"pair": "Y1–Y1", "distance_Å": 8.2, "neighbours": 2, "J_meV": -1.7}, {"pair": "Y1–Y1", "distance_Å": 8.39, "neighbours": 2, "J_meV": -2.9}, {"pair": "Y1–Y1", "distance_Å": 8.39, "neighbours": 4, "J_meV": 0.0}]}, "ground_state": {"method": "r²SCAN", "program": "dft", "energy_above_hull_meV_per_atom": 50, "magnetic_order": "ferromagnetic"}, "notes_on_the_results": {"notes": ["No d or f shell in it has a moment of over 0.25 μB, so the model takes the atoms with the largest moments for its spins. Such moments needn't act as rigid spins, so its temperatures may be far off.", "In this calculation it is a metal. The moment on Y2 (0.33 μB) counts as induced, and not as a spin. Induced moments are by Hirshfeld's partitioning.", "All of one atom's couplings add up to: Y1 +58.8 meV. The model fades them out between 12 and 24 Å, and each sum is of the faded ones, though the chief couplings are given whole.", "In the model this order is stable against every small turn, so no spiral, canting or other order lies lower.", "Moments this small change their size as they turn, which the model leaves out, so the temperatures may be wrong by a factor of two or more. Couplings that oppose this order cancel 37% of those that favour it. The Monte Carlo's figure is sensitive to errors in that share.", "The magnons are from linear spin-wave theory without anisotropy, and the stiffness D of ħω = Dq² is 293 meV Å², the geometric mean of three principal values that run from 150 to 1100. That is an exchange stiffness A of 1.2 pJ/m. But the long waves depend too much on distant couplings for that to be given as a value. The higher magnons would be broadened by the electrons' spin flips. The model holds these small moments at a fixed size, so its magnons may be far off.", "The response is on a k-mesh of 432 points, with a smearing of 0.1 eV.", "A metal's distant couplings converge slowly. In our test on 142 metals of up to 16 atoms, by the force theorem, a k-mesh 1.5 times as fine, with the couplings faded out by 36 Å, changed the mean-field temperature by a median 1%. It changed those stiffnesses and magnon speeds that we would give as values by a median 3%, and one in ten by over 14%, and it reversed the order's stability against small turns in 9 of the metals."]}, "run_times": {"this_property": ["r²SCAN single point (9 atoms, 112 k-points, spin-polarised, light settings): 15 s on 4 vCPUs (Intel Xeon).", "r²SCAN single point with exchange couplings (9 atoms, 432 k-points, spin-polarised): 12 min on 60 vCPUs (Intel Xeon).", "UppASD, classical Heisenberg Monte Carlo temperature scan with the model's ground state and spin waves (3 spins and 1,050 couplings per cell, supercells of some thousands of spins): 5.4 min on 2 vCPUs (Intel Xeon).", "Together these used 12 vCPU-hours."]}}